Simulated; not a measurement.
{"formula": "DyRuAsO", "space_group": "P4/nmm", "property": "orbital make-up of the electronic states", "method": {"name": "r²SCAN, with Löwdin's projections of the states", "program": "our DFT code", "known_error": "In our tests on 61 crystals, our DFT code and VASP agreed within 0.05 eV on a centre and 1 point on a share nine times in ten, but another choice of orbitals often changes a share by 10 to 60% of itself, and typically moves a centre by 0.1 eV, or by 0.3 for an early metal's d and 0.7 for a metal's p."}, "notes": ["Our DFT code projects the states on free atoms' orbitals, made orthogonal by Löwdin's method, and our own script averages over energy, so counts and shares are approximate.", "A shell's centre is the mean energy of the middle 80% of its filled states, over all its element's atoms, and its marks are the means around their 10% and 90% points. Its count includes its share of the bonds, so a formally empty shell has one too.", "What a shell has below the lowest energy that is counted, as in the 2s bands of N, O and F, is left out, so its count can be short.", "Energies are from the Fermi level, and states are counted down to −12 eV, or −17 for As 4s. A shell may have gaps between its marks, so its centre is a mean and needn't be a level. Weight in a distant band can pull a mark far out, and the centre too.", "Densities of states are of both spins, and are converged to about 5%, except beside narrow peaks and in dips. Those at the Fermi level are averaged over about 0.1 eV, so beside a steep edge they take in its tail.", "The rest of the states lies in shells that aren't named, such as most elements' outer s, or in no orbital, as between the atoms. Most metals' empty p shells aren't projected on, so their neighbours' counts and shares take in part of that weight.", "The d shell of Dy is wide enough to take in part of the neighbours' states, so its weight in the filled states and at the Fermi level can be too high.", "The remaining notes are on the crystal's structure and ground state.", "Dy is calculated as trivalent, with its 4f electrons held in the core, so their moment and levels are left out. Its PAW file is pslibrary's, regenerated with an added f projector that was set by agreement with VASP."], "values": {"filled_shells": {"Dy 5d": {"electrons_per_atom": 1.4, "centre_eV": -4.7, "lower_mark_eV": -7.0, "upper_mark_eV": -2.0}, "Ru 4d": {"electrons_per_atom": 7.5, "centre_eV": -2.46, "lower_mark_eV": -5.2, "upper_mark_eV": -0.6}, "As 4s": {"electrons_per_atom": 1.6, "centre_eV": -11.77, "lower_mark_eV": -12.4, "upper_mark_eV": -7.0}, "As 4p": {"electrons_per_atom": 3.5, "centre_eV": -4.06, "lower_mark_eV": -5.7, "upper_mark_eV": -1.5}, "O 2p": {"electrons_per_atom": 4.9, "centre_eV": -4.55, "lower_mark_eV": -5.7, "upper_mark_eV": -3.3}}, "states_at_the_fermi_level_per_eV_per_atom": 0.23, "mean_states_per_eV_per_atom_in_ranges_from_the_fermi_level": {"−1.5 to 0 eV": 0.6, "−0.3 to 0 eV": 0.26, "0 to 0.3 eV": 0.21, "0 to 1.5 eV": 0.18}, "shares_at_the_fermi_level_percent": {"Ru 4d": 76, "As 4p": 12, "Dy 5d": 6, "O 2p": 1, "the rest": 4}, "states_at_the_fermi_level_per_eV_per_atom_of_its_element": {"Dy 5d": 0.058, "Ru 4d": 0.71, "As 4s": 0.001, "As 4p": 0.11, "O 2p": 0.013}}, "structure": {"origin_choice": 2, "cell": {"a": 4.015, "c": 8.054}, "sites": [["Dy", "2c", 0.25, 0.25, 0.3708], ["Ru", "2a", 0.75, 0.25, 0], ["As", "2c", 0.25, 0.25, 0.8343], ["O", "2b", 0.75, 0.25, 0.5]], "relaxed_in": "r²SCAN", "starting_structure": "a measured one from the Crystallography Open Database"}, "ground_state": {"method": "r²SCAN", "program": "our DFT code", "energy_above_hull_meV_per_atom": 0, "magnetic_order_without_4f_moments": "none"}, "notes_on_the_results": {"notes": ["Within 1.5 eV of the Fermi level the density of states, per eV and atom and averaged over about 0.1 eV, is highest (0.97) at −1.05 eV. It stays above half of that from −1.53 to −0.43 eV, which reaches beyond those 1.5 eV. Within 1.5 eV of the Fermi level it is lowest (0.12) at +0.45 eV.", "The remaining notes are on the crystal's structure and ground state.", "The crystal's relaxation began in space group Pmmn with 8 atoms in the primitive cell, and ended within 0.03 Å of the higher symmetry of space group P4/nmm."]}, "run_times": {"this_property": ["Our DFT code, r²SCAN single point with density of states (8 atoms, 405 k-points, 2,048-point k-mesh for the density of states): 44 s on 4 vCPUs (AMD EPYC)."]}}